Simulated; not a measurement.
{"formula": "Bi5Nb3O15", "space_group": "Pnc2", "property": "dielectric response", "method": {"name": "r²SCAN perturbation theory for the field, and r²SCAN+rVV10 finite displacements for the vibrations, at 0 K", "program": "dft", "known_error": "In our tests of r²SCAN on salts of Pb or Bi, without spin–orbit coupling, no electronic permittivity under 10 was compared with a measurement."}, "notes": ["r²SCAN can greatly overstate the polar distortion of a salt of Pb or Bi, and the frequencies and the static permittivity may then be well off.", "The indices and the reflectance, at normal incidence, hold well below the gap and above the vibrations, and the polarisability is by Clausius and Mossotti's relation. A single permittivity is a mean over directions, and the single index and the reflectance follow from the mean electronic permittivity. The principal indices are listed lowest first, and the birefringence is their spread.", "Tensors have x along a and y in the plane of a and b, and a Born tensor is that of the atom at its site's listed position, with a row for each direction of the field. An element's sites are numbered in the structure's order.", "The listed frequencies are harmonic, at Γ and transverse, with each degenerate set given once, and a negative one is imaginary. Stability away from Γ wasn't calculated.", "The remaining notes are on the crystal's structure and ground state.", "The gap in r²SCAN+rVV10 is typically 20 to 30% too narrow, by our tests."], "structure": {"cell": {"a": 21.428, "b": 5.459, "c": 5.53}, "sites": [["Bi", "2a", 0, 0, 0], ["Bi", "4c", 0.257, 0.0097, 0.0581], ["Bi", "4c", 0.3765, 0.5206, 0.0155], ["Nb", "2b", 0.5, 0, 0.0751], ["Nb", "4c", 0.1093, 0.0004, 0.5808], ["O", "2a", 0, 0, 0.6177], ["O", "4c", 0.0904, 0.771, 0.8681], ["O", "4c", 0.0885, 0.2445, 0.853], ["O", "4c", 0.1919, 0.0082, 0.5864], ["O", "4c", 0.3063, 0.7496, 0.3251], ["O", "4c", 0.3084, 0.2444, 0.3134], ["O", "4c", 0.4117, 0.5922, 0.6356], ["O", "4c", 0.4804, 0.2458, 0.3635]], "relaxed_in": "r²SCAN+rVV10", "starting_structure": "a calculated one from the Materials Project"}, "values": {"static_permittivity": null, "electronic_permittivity": 5.6, "ionic_permittivity": null, "refractive_index": 2.37, "principal_refractive_indices": [2.312, 2.357, 2.432], "birefringence": 0.12, "reflectance_below_the_gap": 0.165, "electronic_polarisability_Å3_per_formula_unit": 46.8, "static_permittivity_tensor": null, "electronic_permittivity_tensor": [[5.34, 0, 0], [0, 5.91, 0], [0, 0, 5.56]], "born_charges_e": [{"site": "Bi1", "mean": 4.61, "tensor": [[4.8, 0, 0], [-0.07, 4.94, 0], [0, 0, 4.09]]}, {"site": "Bi2", "mean": 4.23, "tensor": [[3.16, -0.23, 0.15], [-0.03, 4.77, -0.07], [0.04, 0.04, 4.77]]}, {"site": "Bi3", "mean": 4.6, "tensor": [[4.41, 0.56, -0.28], [0.37, 4.77, 0.27], [0.07, 0.34, 4.64]]}, {"site": "Nb1", "mean": 7.21, "tensor": [[6.83, -0.06, 0], [0.07, 8.06, 0], [0, 0, 6.73]]}, {"site": "Nb2", "mean": 6.62, "tensor": [[6.17, 0.07, 0.51], [0.07, 7.15, -0.1], [-0.05, 0.06, 6.53]]}, {"site": "O1", "mean": -2.85, "tensor": [[-2.96, -0.01, 0], [-0.03, -2.71, 0], [0, 0, -2.87]]}, {"site": "O2", "mean": -3.05, "tensor": [[-1.92, 0.75, 0.06], [0.79, -3.97, 1.79], [0.01, 1.76, -3.28]]}, {"site": "O3", "mean": -3.05, "tensor": [[-1.89, -0.66, -0.04], [-0.72, -3.85, -1.77], [-0.07, -1.77, -3.41]]}, {"site": "O4", "mean": -2.37, "tensor": [[-4.22, -0.21, -0.27], [-0.18, -1.45, 0.01], [-0.09, 0.01, -1.43]]}, {"site": "O5", "mean": -2.74, "tensor": [[-2.36, -0.36, -0.07], [-0.42, -2.95, 0.61], [0, 0.48, -2.9]]}, {"site": "O6", "mean": -2.78, "tensor": [[-2.27, 0.19, -0.21], [0.5, -3.07, -0.36], [-0.13, -0.54, -3.0]]}, {"site": "O7", "mean": -2.94, "tensor": [[-3.58, 1.02, 0.85], [1.09, -2.58, 0.4], [0.53, 0.66, -2.67]]}, {"site": "O8", "mean": -3.01, "tensor": [[-1.83, -0.49, -0.12], [-0.62, -3.97, -2.07], [-0.3, -2.07, -3.24]]}], "infrared_active_frequencies_cm-1": [-133, -80, -63, -53, 27, 29, 36, 37, 41, 43, 50, 57, 60, 68, 71, 71, 83, 84, 84, 93, 94, 105, 111, 115, 116, 120, 121, 131, 141, 151, 151, 156, 158, 160, 162, 171, 171, 171, 183, 192, 194, 195, 199, 201, 204, 216, 246, 247, 255, 258, 265, 269, 269, 275, 284, 293, 297, 300, 310, 312, 317, 320, 327, 339, 340, 342, 344, 348, 356, 363, 381, 392, 398, 400, 408, 412, 414, 445, 447, 456, 457, 471, 490, 498, 501, 544, 574, 589, 591, 592, 604, 614, 616, 631, 650, 653, 686, 726, 795, 890, 899, 925], "permittivity_that_each_adds": null, "other_optical_frequencies_cm-1": [38, 65, 82, 85, 98, 104, 119, 124, 164, 172, 198, 201, 216, 247, 294, 300, 317, 318, 321, 342, 349, 387, 431, 443, 459, 500, 542, 550, 582, 613, 795, 905, 913], "highest_polar_longitudinal_frequency_cm-1": 925}, "ground_state": {"method": "r²SCAN+rVV10", "program": "dft", "energy_above_hull_meV_per_atom": 14, "magnetic_order": "none"}, "notes_on_the_results": {"notes": ["Light that passes straight through the layers has indices of 2.357 and 2.432, which differ by 0.075.", "The static permittivity is too unsure to count as a result. A vibration at Γ is imaginary, at 133i cm⁻¹, so in r²SCAN+rVV10 the crystal would distort, unless zero-point motion or heat holds it. The ions' response holds only at a minimum. Moving the atoms along the vibration at 133i cm⁻¹ would lower the space group to Pc. From the electrons and the real vibrations alone, the static permittivity would be 25.4 along a, 61.6 along b and 31.2 along c, with a mean of 39.4.", "The lowest optical vibration's kinetic energy is 84% O and 16% Bi, and the highest one's 84% O and 16% Nb.", "By site, the lowest vibration's kinetic energy is 33% O1, 24% O2, 21% O3 and 16% Bi1."]}, "run_times": {"this_property": ["r²SCAN+rVV10 finite-difference Γ-point phonons with their ground state (46 atoms, 24 k-points): 19 min on 16 vCPUs (AMD EPYC).", "r²SCAN DFPT permittivity and Born charges with their ground state (46 atoms, 24 k-points, further k-points of its own for the field's response): 6.2 min on 4 vCPUs (Intel Xeon 6975P-C).", "Together these used 5.4 vCPU-hours."]}}